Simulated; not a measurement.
{"formula": "Tm3InN", "space_group": "Pm-3m", "property": "plasma frequency and Fermi velocity", "method": {"name": "r²SCAN", "program": "Our DFT code and BoltzTraP2 26.3.1", "known_error": "In our tests on 28 metals, its plasma frequencies missed the measured ones by 13% in the median and were mostly too high, most of all in the magnets Fe and FeSn, at 1.7 and 2.6 times the measured."}, "notes": ["BoltzTraP2 interpolated the bands from 85 irreducible k-points. The sums over the Fermi surface are at 300 K, without spin–orbit coupling. The plasma frequency is Drude's, unscreened. All electrons are taken to have one mean free path λ, which isn't calculated. Correlations that make electrons heavier are left out.", "The remaining notes are on the crystal's structure and ground state.", "Tm is calculated as trivalent, with its 4f electrons held in the core, so their moment and levels are left out. Its PAW file is pslibrary's, regenerated with an added f projector that was set by agreement with VASP."], "values": {"plasma_frequency_eV": 3.34, "rms_fermi_velocity_1e5_m_per_s": 4.94, "resistivity_times_mean_free_path_1e-16_ohm_m2": 21.8}, "structure": {"cell": {"a": 4.701}, "sites": [["Tm", "3c", 0, 0.5, 0.5], ["In", "1a", 0, 0, 0], ["N", "1b", 0.5, 0.5, 0.5]], "relaxed_in": "r²SCAN", "starting_structure": "a measured one from the Crystallography Open Database"}, "ground_state": {"method": "r²SCAN", "program": "our DFT code", "energy_above_hull_meV_per_atom": 0, "magnetic_order_without_4f_moments": "none"}, "notes_on_the_results": {"notes": ["On their own k-mesh, these sums have 0.36 states per eV and atom at the Fermi level."]}, "run_times": {"this_property": ["Our DFT code, r²SCAN single point with band energies, 3 runs (5 atoms, 500 k-points): from 8 s (bands at 40 k-points) to 17 s (bands at 320 k-points) on 4 vCPUs (AMD EPYC), summing to 33 s.", "BoltzTraP2, band interpolation and Boltzmann transport, 2 runs (5 atoms, 3 bands): 3 s (40 irreducible k-points) and 3 s (85 irreducible k-points) on 4 vCPUs (AMD EPYC).", "Together these used 2.6 vCPU-minutes."]}}